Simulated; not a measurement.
{"formula": "HfTiCSb", "space_group": "P-3m1", "property": "plasma frequency and Fermi velocity", "method": {"name": "r²SCAN", "program": "The DFT code and BoltzTraP2 26.3.1", "known_error": "In our tests on 28 metals, its plasma frequencies missed the measured ones by 13% in the median and were mostly too high, most of all in the magnets Fe and FeSn, at 1.7 and 2.6 times the measured."}, "notes": ["BoltzTraP2 interpolated the bands from 1390 irreducible k-points. The sums over the Fermi surface are at 300 K, without spin–orbit coupling. The plasma frequency is Drude's, unscreened. All electrons are taken to have one mean free path λ, which isn't calculated. Correlations that make electrons heavier are left out."], "values": {"plasma_frequency_eV": 4.61, "rms_fermi_velocity_1e5_m_per_s": 4.75, "resistivity_times_mean_free_path_1e-16_ohm_m2": 11.8, "lowest_plasma_frequency_eV": 3.45, "highest_plasma_frequency_eV": 5.1, "resistivity_times_mean_free_path_along_best_axis_1e-16_ohm_m2": 9.56, "resistivity_times_mean_free_path_along_worst_axis_1e-16_ohm_m2": 21.9}, "structure": {"cell": {"a": 3.335, "c": 13.399}, "sites": [["Hf", "2d", "1/3", "2/3", 0.0908], ["Ti", "2d", "1/3", "2/3", 0.4209], ["C", "1a", 0, 0, 0], ["C", "1b", 0, 0, 0.5], ["Sb", "2d", "1/3", "2/3", 0.7382]], "relaxed_in": "r²SCAN", "starting_structure": "a calculated one from the Open Quantum Materials Database"}, "ground_state": {"method": "r²SCAN", "program": "dft", "energy_above_hull_meV_per_atom": 41, "magnetic_order": "none"}, "notes_on_the_results": {"notes": ["The plasma frequency is 5.10 eV in the ab plane and 3.45 along c, with a root mean square of 4.61. On their own k-mesh, these sums have 0.58 states per eV and atom at the Fermi level.", "The resistivity times λ is 9.56 × 10⁻¹⁶ Ω m² in the ab plane and 21.9 along c, with a harmonic mean of 11.8."]}, "run_times": {"this_property": ["r²SCAN single point with band energies (8 atoms, 432 k-points, bands at 88 k-points): 22 s on 4 vCPUs (Intel Xeon).", "r²SCAN single point with band energies, 6 runs (8 atoms, 432 k-points): from 11 s (bands at 181 k-points) to 26 s (bands at 1,390 k-points) on 16 vCPUs (Intel Xeon), summing to 96 s.", "BoltzTraP2, band interpolation and Boltzmann transport, 4 runs (8 atoms, 8 bands): from 5 s (88 irreducible k-points) to 14 s (1,390 irreducible k-points) on 4 vCPUs (Intel Xeon), summing to 30 s.", "Together these used 29 vCPU-minutes."]}}